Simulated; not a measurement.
{"formula": "V2MoTe6", "space_group": "C2/m", "property": "electric field gradients and quadrupole couplings", "method": {"name": "r²SCAN+rVV10", "program": "dft", "known_error": "In our tests on 74 crystals, none a known magnet or with a U, 83 quadrupole couplings lay typically 10% from the measured ones, but small ones can be far off, and in four salts with nearly degenerate d orbitals Fe's Mössbauer splittings were mostly 1.6 to 3 times too large."}, "notes": ["The gradients are for atoms at rest. Vzz is the tensor's principal value of largest size. A coupling is the size of eQVzz/h, for the isotope's tabulated quadrupole moment Q (Stone, IAEA, INDC(NDS)-0833, 2021). A site's number counts its element's sites in the structure's order.", "Spin–orbit coupling is left out, which can move the gradients at and beside Te. In our tests it moved some heavy elements' by next to nothing, and Bi's in Bi₂Se₃ by over half.", "The gradients are those of the magnetic state, whose order, uneven filling of the orbitals or slight distortion can give a site a gradient or an asymmetry that the structure's symmetry forbids. Where it makes a site's atoms differ, the largest is given. An NQR line leaves out the hyperfine field of that order, which would split it.", "The remaining notes are on the crystal's structure and ground state.", "r²SCAN+rVV10 can give a metal moments that are too large, or that the real one lacks, and can choose the wrong order."], "caution": "Some of these results are doubtful; see the notes after them.", "values": {"sites": {"V": {"Vzz_1e21_V_per_m2": -4.43, "asymmetry": 0.39, "Vzz_axis": "at 37° to its shortest bond (to Te)", "isotope": "51V", "quadrupole_coupling_size_MHz": 5.58, "highest_NQR_line_MHz": 1.18}, "Mo": {"Vzz_1e21_V_per_m2": -8.7, "asymmetry": 0.67, "isotope": "95Mo", "quadrupole_coupling_size_MHz": 4.63, "highest_NQR_line_MHz": 1.29}, "Te1": {"Vzz_1e21_V_per_m2": -22.2, "asymmetry": 0.52}, "Te2": {"Vzz_1e21_V_per_m2": -22.3, "asymmetry": 0.35}, "Te3": {"Vzz_1e21_V_per_m2": -24.1, "asymmetry": 0.25}}}, "structure": {"cell": {"a": 17.423, "b": 3.571, "c": 8.149, "beta": 113.23}, "sites": [["V", "4i", 0.3482, 0, 0.6988], ["Mo", "2a", 0, 0, 0], ["Te", "4i", 0.1687, 0, 0.0764], ["Te", "4i", 0.1729, 0, 0.5685], ["Te", "4i", 0.495, 0, 0.2528]], "relaxed_in": "r²SCAN+rVV10", "starting_structure": "a calculated one from the Alexandria database"}, "ground_state": {"method": "r²SCAN+rVV10", "program": "dft", "energy_above_hull_meV_per_atom": 122, "magnetic_order": "antiferromagnetic"}, "notes_on_the_results": {"notes": ["By Löwdin's projections, V's d orbitals hold 3.92 electrons, and dxy + dx²−y² − (dxz + dyz)/2 − dz² is −0.20, with z along the axis of Vzz. These counts move charge from anions to cations, so they compare only between sites with like neighbours, and to about 0.03 electron. A positive imbalance makes Vzz more positive, but uneven p orbitals, which aren't counted, often outweigh it.", "At Mo, Te1, Te2 and Te3, a coarser mesh of k-points may change the gradient by up to a quarter, or by 0.04 × 10²¹ V/m² where it is small.", "The remaining notes are on the crystal's structure and ground state.", "Against the structure on which the magnetic orders were first compared, the lowest one's relaxation shifts atoms by up to 0.11 Å.", "The ground state's bands, in r²SCAN+rVV10, touch or overlap only slightly, and that functional can close a real gap."]}, "run_times": {"this_property": ["r²SCAN+rVV10 single point with electric field gradients, 2 runs (9 atoms, spin-polarised): 2.7 min (864 k-points) and 5.4 min (1,800 k-points) on 16 vCPUs (AMD EPYC).", "r²SCAN+rVV10 single point (9 atoms, 405 k-points, spin-polarised): 1.8 min on 16 vCPUs (AMD EPYC).", "Together these used 2.6 vCPU-hours."]}}